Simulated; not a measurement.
{"series": "β-Hydride elimination from iPr in Ge(iPr)Z3, in the gas", "what_changes": "the ligand Z, which stays", "about": "These values are gathered from the members' own records, and the series may have further members that aren't given here. A pair of members is compared in the methods that have both. The methods disagree on it if two put it in opposite orders, each by more than any stated margin, and it's otherwise too close to tell if one is within that margin. Signs are counted likewise. A percentage is null where the mean size is within the margin. Agreement between methods doesn't show that they're right.", "quantities": [{"quantity": "the reaction's enthalpy at 298 K, in kJ/mol", "methods_and_checks": ["Single points, in Gaussian bases, on PBE0-D3(BJ) structures, with shared vibrational and spin–orbit terms. CCSD(T) is in a triple-zeta basis, with MP2's correction to quadruple zeta. A member may never have been made. The check that follows covers only the members that are marked as within it. On 16 measured enthalpies of reductive elimination (of H2, CH4, SiH4 or a halogen, mostly from groups 13 and 14), ωB97M-V is off by a mean of 11 kJ/mol (3.7%), and passes the marks that were set beforehand."], "members": [{"member": "GeH3(iPr) (Z = H)", "ωB97M-V": 97.5, "PBE0-D3(BJ)": 108.3, "r²SCAN-D4": 99.2, "ωB97M(2)": 100.1, "CCSD(T)": 97.6}, {"member": "GeMe3(iPr) (Z = Me)", "ωB97M-V": 103.9, "PBE0-D3(BJ)": 113.1, "r²SCAN-D4": 104.0, "ωB97M(2)": 106.0, "CCSD(T)": 104.3}, {"member": "Ge(iPr)4 (Z = iPr, isopropyl)", "ωB97M-V": 96.5, "PBE0-D3(BJ)": 104.4, "r²SCAN-D4": 93.8, "ωB97M(2)": 97.5, "CCSD(T)": 96.3}, {"member": "Ge(iPr)Cl3 (Z = Cl)", "ωB97M-V": 134.8, "PBE0-D3(BJ)": 145.6, "r²SCAN-D4": 137.7, "ωB97M(2)": 137.8, "CCSD(T)": 134.9}], "agreement": {"margin": 4.0, "all methods": {"on_each_member's_sign": {"agree": 4, "disagree": 0}, "on_each_pair's_order": {"agree": 5, "disagree": 0, "too_close_to_tell": 1}}, "PBE0-D3(BJ) against ωB97M-V": {"on_each_member's_sign": {"agree": 4, "disagree": 0}, "on_each_pair's_order": {"agree": 5, "disagree": 0, "too_close_to_tell": 1}, "mean_difference": 9.67, "mean_absolute_difference_as_percent_of_the_mean_size": 8.9, "mean_absolute_difference_in_changes_between_members_as_percent_of_their_mean_size": 8.5}, "r²SCAN-D4 against ωB97M-V": {"on_each_member's_sign": {"agree": 4, "disagree": 0}, "on_each_pair's_order": {"agree": 5, "disagree": 0, "too_close_to_tell": 1}, "mean_difference": 0.5, "mean_absolute_difference_as_percent_of_the_mean_size": 1.7, "mean_absolute_difference_in_changes_between_members_as_percent_of_their_mean_size": 15.2}, "ωB97M(2) against ωB97M-V": {"on_each_member's_sign": {"agree": 4, "disagree": 0}, "on_each_pair's_order": {"agree": 5, "disagree": 0, "too_close_to_tell": 1}, "mean_difference": 2.17, "mean_absolute_difference_as_percent_of_the_mean_size": 2.0, "mean_absolute_difference_in_changes_between_members_as_percent_of_their_mean_size": 5.4}, "CCSD(T) against ωB97M-V": {"on_each_member's_sign": {"agree": 4, "disagree": 0}, "on_each_pair's_order": {"agree": 5, "disagree": 0, "too_close_to_tell": 1}, "mean_difference": 0.1, "mean_absolute_difference_as_percent_of_the_mean_size": 0.2, "mean_absolute_difference_in_changes_between_members_as_percent_of_their_mean_size": 1.5}}}, {"quantity": "the saddle point's enthalpy over the separate reactants at 298 K, in kJ/mol", "methods_and_checks": ["Single points, in Gaussian bases, on PBE0-D3(BJ) structures, with shared vibrational and spin–orbit terms. CCSD(T) is in a triple-zeta basis, with MP2's correction to quadruple zeta. A member may never have been made. The check that follows covers only the members that are marked as within it. A check on 9 measured activation energies (of β-hydride elimination from alkyls of B, Al and Ga, and of the decay of SiH4, Si2H6 and GeH4) missed its marks, as only 5 gave a saddle in PBE0. With ωB97M-V added for such saddles, 9 of the same cases give one, and ωB97M-V is off by a mean of 10 kJ/mol (6.3%), and most on Si2H6, whose saddle lies under its products. Its changes between like molecules are 83% off, and too few are clear for a verdict."], "members": [{"member": "GeH3(iPr) (Z = H)", "note": "PBE0-D3(BJ) gave no saddle here that could be followed down to both sides, so for this barrier the structures and vibrations of the saddle and the reactants are ωB97M-V's.", "PBE0-D3(BJ)": 381.7, "r²SCAN-D4": 378.8, "ωB97M(2)": 404.2, "CCSD(T)": 404.8}, {"member": "GeMe3(iPr) (Z = Me)", "ωB97M-V": 395.6, "PBE0-D3(BJ)": 383.2, "r²SCAN-D4": 373.2, "ωB97M(2)": 402.5, "CCSD(T)": 399.9}, {"member": "Ge(iPr)4 (Z = iPr, isopropyl)", "ωB97M-V": 380.4, "PBE0-D3(BJ)": 368.6, "r²SCAN-D4": 355.0, "ωB97M(2)": 385.5, "CCSD(T)": 383.6}, {"member": "Ge(iPr)Cl3 (Z = Cl)", "ωB97M-V": 360.5, "PBE0-D3(BJ)": 351.1, "r²SCAN-D4": 342.1, "ωB97M(2)": 367.6, "CCSD(T)": 366.3}]}]}